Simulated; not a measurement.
{"formula": "Ba3SrN2F2", "space_group": "Cm", "property": "large polarons", "method": {"name": "r²SCAN, by Fröhlich's model and Feynman's solution of it, from the band masses, the Born charges and the vibrations at Γ", "program": "dft", "known_error": "In our tests on six simple semiconductors and halides, the electrons' coupling lay within 20% of the value that follows from measurements in five (listed by Devreese, arXiv:cond-mat/0004497) and was half of it in CuCl (whose measured phonon we took from memory), and holes, edges of d or f bands and compounds of Pb, Bi or Po weren't tested."}, "notes": ["Masses are in electron masses, at the polar phonons' energy from each band edge, and α is the Fröhlich coupling. The model leaves out short-range forces, which can trap a carrier whatever its α.", "Here k is in the reciprocal vectors of the cell that is given.", "The remaining notes are on the crystal's structure and ground state.", "The gap in r²SCAN is typically 20 to 30% too narrow, by our tests."], "caution": "Some of these results are doubtful; see the notes after them.", "values": {"electron_frohlich_coupling": null, "electron_polaron_binding_meV": null, "electron_polaron_mass_m_e": null, "hole_frohlich_coupling": null, "hole_polaron_binding_meV": null, "hole_polaron_mass_m_e": null, "mean_longitudinal_polar_phonon_meV": 43}, "structure": {"cell": {"a": 13.252, "b": 3.918, "c": 6.832, "beta": 99.78}, "sites": [["Ba", "2a", 0, 0, 0], ["Ba", "2a", 0.2276, 0, 0.7363], ["Ba", "2a", 0.4973, 0, 0.4917], ["Sr", "2a", 0.7211, 0, 0.2358], ["N", "2a", 0.1115, 0, 0.3585], ["N", "2a", 0.6103, 0, 0.8665], ["F", "2a", 0.3428, 0, 0.1334], ["F", "2a", 0.8486, 0, 0.5698]], "relaxed_in": "r²SCAN", "starting_structure": "a calculated one, made by putting other elements into a structure from the Materials Project or the Crystallography Open Database and relaxing it with the learned potential PET-OMat"}, "ground_state": {"method": "r²SCAN", "program": "dft", "energy_above_hull_meV_per_atom": 3, "magnetic_order": "none"}, "notes_on_the_results": {"notes": ["ε∞ is 4.85 and ε₀ is 45.5, and 1/ε∞ − 1/ε₀, as a mean over directions, is 0.182. The longitudinal polar modes that screen most lie between 33 and 55 meV.", "Electrons, at the zone-boundary point k = (1, 0, 0): the conductivity mass is 0.60, and α uses ⟨√m⟩² = 0.64. Summed over the polar modes, α is 2.60, and with a mean phonon of 43 meV the length √(ħ/2mω) is 11.8 Å. The polaron is bound by 117 meV, and its mass is 1.1. None of these numbers for the electrons counts as a value, since in r²SCAN another valley at the zone-boundary point k = (0.5, 0.5, −0.5), or a flat stretch of the band, lies within 0.05 eV of their edge, and the model leaves that out.", "Holes, at a point near k = (1, 0.11, 0): the conductivity mass is 4.6, and α uses ⟨√m⟩² = 6.8. Summed over the polar modes, α is 8.66, and with a mean phonon of 43 meV the length √(ħ/2mω) is 3.6 Å. The polaron is bound by 463 meV, and its mass is 1500. With the band's anisotropy, the coupling is taken to add to the polaron's mass as α = 12.34 would in a round band. By direction and band, the masses run from about 1.9 to 20 or more, so one mass stands for them only roughly. The polaron's binding and mass are unsure, since so strongly coupled a carrier may well trap itself and hop, which a large polaron's model doesn't describe. None of these numbers for the holes counts as a value, since in r²SCAN another valley at a point near k = (0.43, 0.48, −0.42), or a flat stretch of the band, lies within 0.05 eV of their edge, and the model leaves that out.", "With so narrow a calculated gap, ε∞ and a light band's mass can be far off, and the polarons' values with them."]}, "run_times": {"this_property": ["r²SCAN DFPT Γ-point phonons, permittivity and Born charges with their ground state (8 atoms, 128 k-points, further k-points of its own for the field's response): 31 s on 16 vCPUs (AMD EPYC).", "r²SCAN DFPT Γ-point phonons with their ground state (8 atoms, 600 k-points): 75 s on 16 vCPUs (AMD EPYC).", "r²SCAN single point with band energies, 6 runs (8 atoms, 60 k-points): from 9 s (bands at 8 k-points) to 19 s (bands at 105 k-points) on 4 vCPUs (AMD EPYC), summing to 78 s.", "r²SCAN single point with band energies (8 atoms, 60 k-points, bands at 197 k-points): 9 s on 16 vCPUs (AMD EPYC).", "Together these used 36 vCPU-minutes."]}}